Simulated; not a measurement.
{"step": "CH2NC* → CHNC* + H*", "face": "CoSi(100)", "about": "Part of a network of reactions for the thermal atomic layer deposition of CoSi on itself. The slab was cut from the crystal at rev-vdW-DF2's lattice (a = 4.419 Å), and is 7.5 Å thick, with its lowest 50% of atoms held and Co and Si outermost. In rev-vdW-DF2 it had the lowest surface energy, by only 1 to 3%, of 29 endings of 6 low-index faces that aren't polar, each in its smallest cell, at chemical potentials midway between those of the film's equilibria with its two neighbouring solids. In rev-vdW-DF2's tests of this slab with Cl, CO and an adatom, a finer k-mesh than the energies' moved an energy of adsorption by up to 0.008 eV (0.5%), a wider cell (where the site was the same) by 0.005 eV (0.3%), and more held layers by 0.01 eV (0.7%), where the percentages are of those energies' mean size. The clean slab has no moment in rev-vdW-DF2, but r²SCAN+rVV10 has a magnetic state that is 20 meV an atom lower, which isn't used.", "method": "Plane-wave PAW DFT in our DFT code. rev-vdW-DF2 made the structures and vibrations, from starts that learned potentials proposed, and r²SCAN+rVV10, optB88-vdW and RPBE are single points on those structures. optB88-vdW is close kin to rev-vdW-DF2, so their agreement shows little, and RPBE has no dispersion, so it binds large fragments too weakly. A star marks what is adsorbed. Each fragment is alone in its cell on a clean face, where a film that grows is crowded and rough. Energies are electronic, with no zero-point energy unless they say so. The slab is Co48Si48, with its lowest 48 atoms held, in a cell of 1.17 nm² by 22.5 Å, with a dipole correction. Its k-mesh is 2×2 shifted for structures and 3×3 for energies, which are extrapolated from a Gaussian smearing of 0.2 eV. Each energy had a search for lower electronic states. rev-vdW-DF2's also tested for a magnet, and the other methods have spin only where it found one. Wavenumbers are with the slab held still, so by the reduced mass the stretch of a bond to one of its atoms is too low, by up to about half where that atom is much the lighter. Reactants and products are each at their lowest found, and apart, from runs that aren't among those timed here. Atoms count as bonded within 1.22 times the sum of their covalent radii plus 0.1 Å, and hollows of different stacking aren't told apart.", "search": "The learned potential PET-MAD began 18 scans and 40 guesses with the bonds half made, and refined the lowest, which it also tried at 24 other places. Another learned potential climbed from 32 copies of the lowest tops. DFT tried 2 of the lowest paths, and a lower one may exist. Moves between sites and conformers are taken to be faster than the step. One calculator jumped between all these structures, which is the likely cause of any warning on its trajectory's energy.", "known_errors": ["Against 15 barriers of small molecules on Ru, Rh, Ir and NiAl, derived from measurements (three are those of functionals that match molecular beams, one of them RPBE), the mean absolute error was 0.41 eV (46% of the mean size) in rev-vdW-DF2, 0.50 (55%) in r²SCAN+rVV10, 0.35 (39%) in optB88-vdW and 0.16 (18%) in RPBE. On average rev-vdW-DF2 put the 7 from the gas 0.56 eV (77%) too low, the 5 splittings on the surface 0.29 eV (31%) too low and the 3 recombinations 0.28 eV (22%) too high. In rev-vdW-DF2, 29 differences between them of over 0.2 eV (0.87 on average) were 58% off, and 86% had the right sign. So rev-vdW-DF2 missed our pass mark (0.2 eV and 25%, with differences under 50% off and 85% right in sign). RPBE met it. Trends between faces are barely tested. No measured case had a halogen, a precursor or a large ligand, or was on Mo or a silicide.", "A random 162 steps were searched again on PET-MAD alone, about three times as hard and from another seed. In rev-vdW-DF2 its top was over 0.1 eV lower (about 14% of a typical barrier) in 24, and that much higher in 11. Only 10 of the lower ones were converged saddles that lead to the products, and those were at most 0.5 eV lower.", "As a test of the program alone, VASP made r²SCAN+rVV10 single points on the same structures for 1099 steps of smaller fragments without spin. Its barriers differed from our DFT code's by a mean 0.004 eV (0.6% of their mean size), and by at most 0.03."], "outcome": "The top is a saddle that was converged on DFT's forces, with a negative curvature along its mode. DFT relaxations from its two sides gave the structures before and after it. Those could stop at 0.05 eV/Å, so either may be a shelf and no true minimum.", "top_above_the_reactants_eV": {"rev-vdW-DF2": 0.45, "r²SCAN+rVV10": 0.43, "optB88-vdW": 0.52, "RPBE": 0.59, "range": "0.16 eV, 32% of their mean size (0.09 eV without RPBE)"}, "reaction_energy_eV": {"rev-vdW-DF2": 0.31, "r²SCAN+rVV10": 0.32, "optB88-vdW": 0.36, "RPBE": 0.42, "range": "0.11 eV, 31% of their mean size (0.05 eV without RPBE)", "signs": "agree"}, "rates": {"about": "By transition-state theory, at kT/h over the highest in free energy of the top and the two sides, with no tunnelling, diffusion or count of equivalent paths. Where two fragments meet, a constant is per site, and is to be multiplied by both coverages. The adsorbate's atoms vibrate harmonically on a rigid slab, with imaginary modes and those under 50 cm⁻¹ raised to that, which understates the entropy of what is loosely bound.", "°C": [200, 300, 400], "forward": {"rev-vdW-DF2_zero_point_change_to_the_top_eV": -0.14, "rev-vdW-DF2_prefactor_over_the_top_at_300_°C_per_s": "3.0e+12", "log10_rate_constant_per_s": {"rev-vdW-DF2": [9.1, 9.8, 10.2], "r²SCAN+rVV10": [9.3, 9.9, 10.3], "optB88-vdW": [8.4, 9.1, 9.7], "RPBE": [7.7, 8.5, 9.2], "range": [1.6, 1.4, 1.1], "range_without_RPBE": [0.9, 0.8, 0.6]}}, "backward": {"rev-vdW-DF2_zero_point_change_to_the_top_eV": 0.0, "rev-vdW-DF2_prefactor_over_the_top_at_300_°C_per_s": "9.3e+12", "log10_rate_constant_per_s": {"rev-vdW-DF2": [11.5, 11.8, 12.0], "r²SCAN+rVV10": [11.8, 12.0, 12.2], "optB88-vdW": [11.2, 11.6, 11.8], "RPBE": [11.2, 11.6, 11.8], "range": [0.6, 0.4, 0.4], "range_without_RPBE": [0.6, 0.4, 0.4]}}}, "in_rev-vdW-DF2": {"apart": {"CH2NC*": "C to 1 Co; C to 1 Si", "CHNC*": "C to 1 Co; C to 1 Co and 1 Si", "H*": "H to 1 Co and 1 Si"}, "along_the_path": {"before": {"eV_against_the_top_on_the_structures_mesh": -0.41, "parting_C3–H4_Å": 1.14, "bonded": "C to 1 Co; C to 1 Si"}, "top": {"eV_against_the_top_on_the_structures_mesh": 0.0, "parting_C3–H4_Å": 1.71, "bonded": "C to 1 Co; C to 1 Co and 1 Si; H to 1 Co"}, "after": {"eV_against_the_top_on_the_structures_mesh": -0.08, "parting_C3–H4_Å": 2.28, "bonded": "C to 1 Co; C to 1 Co and 1 Si; H to 1 Co"}}, "at_the_top": {"bonds_to_the_slab_Å": {"C1–Co(s)": [1.81], "C3–Si(s)": [1.93], "C3–Co(s)": [2.12], "H4–Co(s)": [1.5]}, "own_bonds_Å": {"C1–N2": 1.21, "N2–C3": 1.42, "C3–H5": 1.09}, "bader_charge_e": -1.05, "bader_charges_e": {"C1": 0.59, "N2": -1.33, "C3": -0.3, "H4": -0.07, "H5": 0.06}, "work_function_eV": {"clean": 4.79, "with_it": 4.85}, "d_band_centre_of_the_bonded_atoms_when_clean_eV": -1.05, "largest_move_of_a_slab_atom_Å": 0.19, "wavenumbers_cm-1": "654i 174 250 353 395 397 432 501 569 947 972 1217 1824 1905 3031", "structure_Å": "C1 0.00 0.00 1.47; N2 0.95 0.50 2.03; C3 2.16 1.12 1.62; H4 1.79 2.79 1.52; H5 2.81 1.36 2.47; Co(s) -0.98 -0.57 0.06; Si(s) 3.06 0.36 0.10; Co(s) 1.97 2.53 0.05"}}, "run_times": ["a search for a fragment's poses with the learned potential PET-MAD (101 atoms): 512 s on 16 vCPUs (Intel Xeon).", "a search for a step's saddles with the learned potential PET-MAD (101 atoms): 707 s on 16 vCPUs (AMD EPYC).", "rev-vdW-DF2 search for a saddle and its ends in our DFT code, with the learned potential PET-MAD choosing the steps (101 atoms): 609 s on 16 vCPUs (AMD EPYC).", "rev-vdW-DF2 relaxation of a slab in our DFT code (96 atoms): 26 s on 16 vCPUs (AMD EPYC).", "rev-vdW-DF2 single point on a slab in our DFT code, with a search for lower electronic states, 3 runs (96 to 101 atoms): 20 to 573 s each on 16 vCPUs (AMD EPYC).", "r²SCAN+rVV10 single point on a slab in our DFT code, with a search for lower electronic states, 2 runs (96 to 101 atoms): 140 to 257 s each on 16 vCPUs (AMD EPYC).", "optB88-vdW single point on a slab in our DFT code, with a search for lower electronic states, 2 runs (96 to 101 atoms): 38 to 98 s each on 16 vCPUs (AMD EPYC).", "RPBE single point on a slab in our DFT code, with a search for lower electronic states, 2 runs (96 to 101 atoms): 33 to 66 s each on 16 vCPUs (AMD EPYC).", "searches for saddles and their ends with a learned potential, and not DFT (101 atoms): 18 s on one shared H100.", "rev-vdW-DF2 force constants of an adsorbate by finite differences in our DFT code (101 atoms): 639 s on 16 vCPUs (AMD EPYC)."]}